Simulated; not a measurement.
{"formula": "Mn3Co4Sb", "space_group": "I4/mmm", "property": "magnetic ground state among collinear orders", "method": {"name": "r²SCAN", "program": "dft", "known_error": "On metals of V to Ni other than oxides and halides in our tests, it told rightly whether a magnet has a net moment or is an antiferromagnet in 82 of 96, made strong magnets' net moments 14% too large on average, and gave moments to 13 of 22 that have no magnetic order. Its competing phases and elements may have used any of our builds. Put on one zero, their energies agreed within 0.13 meV per atom in nine of ten, but about one magnetic run in fifty ended in another state."}, "notes": ["The moments are spins alone, and a site's is that within a sphere whose radius is about 0.4 of its atom's shortest bond.", "A label such as Mn1 counts that element's sites, in the structure's order.", "The values with spin–orbit coupling rest on a further run, with no atom moved and the spins started along c. All the others leave it out.", "The polarisation is averaged over about 0.1 eV.", "Moments that are too large can reverse the polarisation's sign, as they do in iron.", "r²SCAN puts the magnetic metals Cr, Fe and Co too low in energy beside many of their compounds, so one that has been made can seem unstable, most of all where that element is among its competing phases.", "In our tests r²SCAN made most magnetic metals' net moments too large, a few by over half. A weak moment can be several times too large, and even a large one may not be real.", "r²SCAN's large moments on Mn made several metals' volumes over 5% too large in our tests."], "caution": "Some of these results are doubtful; see the notes after them.", "values": {"magnetic_order": "ferromagnetic", "kind_of_order_is_decided_in_this_method": true, "net_moment_μB_per_formula_unit": 14.0, "magnetisation_T": 1.65, "site_moments_μB": {"Mn1": 3.35, "Mn2": 3.25, "Co": 1.18, "Sb": -0.05}, "spin_polarisation_at_fermi_level_percent": 96, "with_spin_orbit": {"sizes_of_spin_moments_μB": {"Mn": 3.29, "Co": 1.18}, "net_spin_moment_μB_per_formula_unit": 14.0}, "without_it_on_the_same_k_points": {"sizes_of_spin_moments_μB": {"Mn": 3.29, "Co": 1.18}, "net_spin_moment_μB_per_formula_unit": 14.01}, "list_of_orders": [{"order": "parallel spins", "energy_meV_per_magnetic_atom": 0}, {"order": "spins opposed in all of the other Co–Mn2 pairs at 2.49 Å, none of the bridged Co–Mn2 pairs at 2.50 Å, none of the Co–Mn1 pairs at 2.56 Å and all of the Mn1–Mn2 pairs at 2.92 Å", "energy_meV_per_magnetic_atom": 149}, {"order": "spins opposed in none of the other Co–Mn2 pairs at 2.49 Å, none of the bridged Co–Mn2 pairs at 2.50 Å, all of the Co–Mn1 pairs at 2.56 Å and all of the Mn1–Mn2 pairs at 2.92 Å", "energy_meV_per_magnetic_atom": 155}]}, "structure": {"cell": {"a": 4.117, "c": 11.693}, "sites": [["Mn", "2a", 0, 0, 0], ["Mn", "4e", 0, 0, 0.2494], ["Co", "8g", 0, 0.5, 0.1297], ["Sb", "2b", 0, 0, 0.5]], "relaxed_in": "r²SCAN", "starting_structure": "a guess, made by putting other elements into another crystal's structure, and relaxing or resizing it with learned potentials"}, "ground_state": {"method": "r²SCAN", "program": "dft", "energy_above_hull_meV_per_atom": 18}, "notes_on_the_results": {"notes": ["By their coarse meshes of k-points, the list's energies can be several meV off.", "This is the lowest state found from 17 collinear starts. The list's distances and energies, per Mn or Co atom, are from rougher runs with fewer k-points, on the structure relaxed from parallel spins. With the two compared states relaxed and with the full k-points, the best other state lies 137 meV per Mn or Co atom higher. The list leaves out further states, from +176 up.", "The minority spin has a gap of 1.38 eV, with the Fermi level within 0.05 eV of its lower edge."]}}